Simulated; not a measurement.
{"formula": "SrCo2Zn9", "space_group": "I4_1/amd", "property": "plasma frequency and Fermi velocity", "method": {"name": "r²SCAN", "program": "The DFT code and BoltzTraP2 26.3.1", "known_error": "In our tests on 28 metals, its plasma frequencies missed the measured ones by 13% in the median and were mostly too high, most of all in the magnets Fe and FeSn, at 1.7 and 2.6 times the measured."}, "notes": ["BoltzTraP2 interpolated the bands from 766 irreducible k-points. The sums over the Fermi surface are at 300 K, without spin–orbit coupling. The plasma frequency is Drude's, unscreened. All electrons are taken to have one mean free path λ, which isn't calculated. Correlations that make electrons heavier are left out.", "These are the figures of the magnetic order that is given, and can change much with that order.", "The remaining notes are on the crystal's structure and ground state.", "r²SCAN puts the magnetic metals Cr, Fe and Co too low in energy beside many of their compounds, so one that has been made can seem unstable, most of all where that element is among its competing phases.", "r²SCAN can give a metal moments that are too large, or that the real one lacks, and can choose the wrong order."], "values": {"plasma_frequency_eV": 2.42, "rms_fermi_velocity_1e5_m_per_s": 2.72, "resistivity_times_mean_free_path_1e-16_ohm_m2": 26.4, "lowest_plasma_frequency_eV": 2.07, "highest_plasma_frequency_eV": 2.57, "resistivity_times_mean_free_path_along_best_axis_1e-16_ohm_m2": 24.0, "resistivity_times_mean_free_path_along_worst_axis_1e-16_ohm_m2": 33.1}, "structure": {"origin_choice": 2, "cell": {"a": 10.456, "c": 6.761}, "sites": [["Sr", "4a", 0, 0.75, 0.125], ["Co", "8d", 0, 0, 0.5], ["Zn", "4b", 0, 0.25, 0.375], ["Zn", "32i", 0.123, 0.0435, 0.1934]], "relaxed_in": "r²SCAN", "starting_structure": "a calculated one from the Alexandria database"}, "ground_state": {"method": "r²SCAN", "program": "dft", "energy_above_hull_meV_per_atom": 65, "magnetic_order": "antiferromagnetic"}, "notes_on_the_results": {"notes": ["The plasma frequency is 2.57 eV in the ab plane and 2.07 along c, with a root mean square of 2.42. On their own k-mesh, these sums have 0.46 states per eV and atom at the Fermi level.", "The resistivity times λ is 24.0 × 10⁻¹⁶ Ω m² in the ab plane and 33.1 along c, with a harmonic mean of 26.4."]}, "run_times": {"this_property": ["r²SCAN single point with band energies, 8 runs (24 atoms, 256 k-points, spin-polarised): from 2.0 min (bands at 51 k-points) to 6.1 min (bands at 320 k-points) on 16 vCPUs (Intel Xeon), summing to 38 min.", "BoltzTraP2, band interpolation and Boltzmann transport, 4 runs (24 atoms, 20 bands): from 3 s (51 irreducible k-points) to 8 s (766 irreducible k-points) on 4 vCPUs, summing to 20 s.", "Together these used 10 vCPU-hours."]}}